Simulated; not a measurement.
{"series": "dissociative adsorption, as the crystal changes (reaction: Si₂Cl₆(g) → SiCl₃* + SiCl₃*; face: (001)-2×1; cover of the other sites: none; site: whichever two nearby dimer atoms give the lowest path)", "what_changes": "the crystal", "about": "These values are gathered from the members' own records, and the series may have further members that aren't given here. A pair of members is compared in the methods that have both. The methods disagree on it if two put it in opposite orders, each by more than any stated margin, and it's otherwise too close to tell if one is within that margin. Signs are counted likewise. A percentage is null where the mean size is within the margin. Agreement between methods doesn't show that they're right.", "quantities": [{"quantity": "the reaction energy, in eV", "methods_and_checks": ["Plane-wave PAW DFT on slabs in the DFT code, with no zero-point terms. A learned potential proposed the structures, r²SCAN+rVV10 converged them, and any other method is a single point on those. This sort of step missed our check against measurements. Against 3 measured activation energies of hydrides' and HCl's sticking on Si(001) and Ge(001), with zero-point terms added and the lowest of our mechanisms for each, r²SCAN+rVV10 was off by 0.33 eV on average (98% of their mean size), and too low in each. On the same structures the error was 0.26 eV (77%) in HSE06-D3(BJ), 0.21 eV (62%) in rev-vdW-DF2, 0.19 eV (57%) in RPBE. An apparent activation energy of sticking is only a rough measure of the saddle's energy from the gas. RPBE has no dispersion term, so can put a state that dispersion binds, as it does a large adsorbed molecule, far too high. The methods' agreement is therefore also counted without it."], "members": [{"member": "Ge, at whichever two nearby dimer atoms give the lowest path (bare Ge and bare Ge)", "r²SCAN+rVV10": -2.4, "HSE06-D3(BJ)": -2.75, "rev-vdW-DF2": -2.03, "RPBE": -0.78}, {"member": "Si, at whichever two nearby dimer atoms give the lowest path (bare Si and bare Si)", "r²SCAN+rVV10": -2.91, "HSE06-D3(BJ)": -3.28, "rev-vdW-DF2": -2.72, "RPBE": -1.37}], "agreement": {"margin": 0.03, "all methods but RPBE": {"on_each_member's_sign": {"agree": 2, "disagree": 0}, "on_each_pair's_order": {"agree": 1, "disagree": 0}}, "all methods": {"on_each_member's_sign": {"agree": 2, "disagree": 0}, "on_each_pair's_order": {"agree": 1, "disagree": 0}}, "HSE06-D3(BJ) against r²SCAN+rVV10": {"on_each_member's_sign": {"agree": 2, "disagree": 0}, "on_each_pair's_order": {"agree": 1, "disagree": 0}, "mean_difference": -0.36, "mean_absolute_difference_as_percent_of_the_mean_size": 13.6, "mean_absolute_difference_in_changes_between_members_as_percent_of_their_mean_size": 3.9}, "rev-vdW-DF2 against r²SCAN+rVV10": {"on_each_member's_sign": {"agree": 2, "disagree": 0}, "on_each_pair's_order": {"agree": 1, "disagree": 0}, "mean_difference": 0.28, "mean_absolute_difference_as_percent_of_the_mean_size": 10.5, "mean_absolute_difference_in_changes_between_members_as_percent_of_their_mean_size": 35.3}, "RPBE against r²SCAN+rVV10": {"on_each_member's_sign": {"agree": 2, "disagree": 0}, "on_each_pair's_order": {"agree": 1, "disagree": 0}, "mean_difference": 1.58, "mean_absolute_difference_as_percent_of_the_mean_size": 59.5, "mean_absolute_difference_in_changes_between_members_as_percent_of_their_mean_size": 15.7}}}]}